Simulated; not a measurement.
{"formula": "Sr5P8", "space_group": "C2/m", "property": "point defect", "of": {"defect": "O on P's site", "site": ["P", "4i", 0.2891, 0, 0.7391]}, "method": {"name": "HSE06 supercell at one k-point, with the atoms held where r²SCAN+rVV10 left them after a search in PBEsol, and corrected for its size", "program": "VASP 6.6.1, with our DFT code for the band gap and the permittivities, and pydefect 0.10.1 for the correction"}, "notes": ["Only the nearest neighbours are listed, so longer bonds may be left out.", "The remaining notes are on the crystal's structure and ground state.", "The gap in r²SCAN+rVV10 is typically 20 to 30% too narrow, by our tests."], "structure": {"cell": {"a": 7.219, "b": 12.406, "c": 7.826, "beta": 108.19}, "sites": [["Sr", "2a", 0, 0, 0], ["Sr", "4g", 0, 0.3234, 0], ["Sr", "4h", 0, 0.1651, 0.5], ["P", "4i", 0.2891, 0, 0.7391], ["P", "4i", 0.4481, 0, 0.3393], ["P", "8j", 0.2245, 0.3527, 0.7352]], "relaxed_in": "r²SCAN+rVV10", "starting_structure": "a calculated one, made by putting other elements into a structure from the Materials Project or the Crystallography Open Database and relaxing it with the learned potential PET-OMat"}, "values": {"host_band_gap_eV": 1.87, "stable_charges": [1, -1], "transition_levels": [{"charges": "+1/-1", "above_valence_band_eV": 1.35, "below_conduction_band_eV": 0.52}]}, "ground_state": {"method": "r²SCAN+rVV10", "program": "our DFT code", "energy_above_hull_meV_per_atom": 5, "magnetic_order": "none"}, "notes_on_the_results": {"notes": ["Charges from +1 to −1 were calculated, in a supercell of 52 atoms whose images lie 11.4 Å apart. There, at one mean-value k-point, away from Γ, VASP relaxed twelve defect structures with PBEsol, and then, with r²SCAN+rVV10, the best at each charge that the defect held. A relaxation stops, often at its first step in the second functional, once it is predicted to gain under 4 meV more in the first or 8 meV in the second, and that gain is counted. One that runs out of steps may have up to 50 meV left. The size correction (after Kumagai and Oba) uses a static permittivity of 14 to 23 by axis. Of three sites it is on the one that is lowest at a charge of +1, by 0.16 and 5.27 eV in PBEsol. Its other charges were started only there, and on another site its levels may differ.", "VASP then ran HSE06 on three of the defect's structures and on the perfect cell, with the atoms held. Those are the states that were stable in r²SCAN or might become so, and the hybrid hasn't tested any other charge. The valence-band top is the perfect cell's highest level, moved by r²SCAN's step from its k-point to the true top, and the gap of 1.9 eV is HSE06's by our DFT code.", "As the Fermi level rises through the gap, the defect's charge goes from +1 to −1. (+1/−1) lies 1.35 eV above the valence-band top and 0.52 eV below the conduction-band bottom. It takes more than one electron at once (negative U), and there the charge 0 lies 0.50 eV higher by a hydrogen-like estimate.", "Counting from the valence-band top, the study from r²SCAN+rVV10's energies, in the same gap, has (+1/−1) at 1.20 eV.", "At a charge of +1, it has 1 P at 1.60 Å, where P had 1 P at 2.17 Å, and lies 0.7 Å off the site. At a charge of −1, it has 5 Sr at 2.39 to 2.71 Å, where P had 1 P at 2.17 Å (of which 1 P is now 3.28 Å away), and lies 0.9 Å off the site."], "on_the_method": {"known_error": "Twenty donors' levels were 0.13 eV from measured ones on average, but the eight deeper than 0.1 eV were 0.3 off and the worst 1.2."}}, "run_times": {"this_property": ["Our DFT code, r²SCAN single point, 2 runs (13 atoms): 5 s (30 k-points) and 23 s (120 k-points) on 4 vCPUs (AMD EPYC).", "Our DFT code, r²SCAN single point with band energies, 2 runs (13 atoms, 30 k-points): 6 s (bands at 46 k-points) and 10 s (bands at 78 k-points) on 16 vCPUs (AMD EPYC).", "Our DFT code, r²SCAN single point with band energies, 2 runs (13 atoms, 30 k-points): 13 s (bands at 10 k-points) and 14 s (bands at 30 k-points) on 4 vCPUs (AMD EPYC).", "Our DFT code, HSE06 single point with band energies (13 atoms, 48 k-points, bands at 6 k-points): 2.8 min on 16 vCPUs (AMD EPYC).", "Our DFT code, r²SCAN single point with band energies (13 atoms, 63 k-points, bands at 4 k-points): 12 s on 4 vCPUs (Intel Xeon).", "Our DFT code, r²SCAN DFPT Γ-point phonons, permittivity and Born charges with their ground state (13 atoms, 84 k-points, further k-points of its own for the field's response): 74 s on 16 vCPUs (AMD EPYC).", "pydefect, finite-size charge corrections, 22 runs: 2 to 3 s each on 4 vCPUs, summing to 48 s.", "Its runs, timed or not, include those on the perfect crystal, and the semilocal search for the defect's structures."]}}